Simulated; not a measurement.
{"formula": "CsYCoCl6", "space_group": "C2", "property": "magnetic ordering temperature, exchange couplings and magnons", "method": {"name": "r²SCAN+U+rVV10 (U = 2.3 eV on Co) fit to collinear orders' energies, with a classical Monte Carlo", "program": "The DFT code and UppASD 6.0.2", "known_error": "On oxides and fluorides with a U it was mostly too low, and came within a quarter of the measured ordering temperature for 7 of 9 in our first test but only 1 of 11 in a second, where it gave 0.1 to 2 times the measured one, and it was far too high for a ferromagnetic iodide."}, "notes": ["These values belong to the calculated collinear order, which may well not be the real one, and another order would have others.", "The couplings are from the energies of collinear orders, with the relaxed crystal held. 12 runs were made, in cells of up to 36 atoms. The k-meshes have 12 to 24 points.", "The model leaves out anisotropy, which can hold a collinear order against a small gain.", "The Curie–Weiss temperature is much rougher than an ordering temperature, and can have the wrong sign where couplings compete.", "A coupling's neighbours are the number of such pairs that an atom of its first site has, on average.", "With the same couplings, quantum spins S would have mean-field and Curie–Weiss temperatures (S + 1)/S times as large as these classical ones.", "With a U the couplings and magnons may still be too strong. Classical spins order too low, which can hide that in the temperature.", "The remaining notes are on the crystal's structure and ground state.", "The crystal's structure is within 0.1 Å of space group P312.", "In our tests on five chlorides and bromides, the gap in r²SCAN with a U was up to 1.5 eV too narrow.", "r²SCAN+U+rVV10 can choose the wrong magnetic order, or give one to a crystal that really has none.", "With a U, an order of the d orbitals can distort a crystal far more than it really does."], "caution": "Some of these results are doubtful; see the notes after them.", "values": {"curie_temperature_K": null, "mean_field_temperature_K": null, "curie_weiss_temperature_K": -0.64, "model_keeps_the_order": false, "magnon_bandwidth_meV": null, "mean_spins_with_what_they_induce_μB": {"Co": 3.0}, "chief_couplings": [{"pair": "Co–Co", "distance_Å": 6.58, "neighbours": 2, "J_meV": -0.04}, {"pair": "Co–Co", "distance_Å": 6.61, "neighbours": 4, "J_meV": -0.02}]}, "structure": {"cell": {"a": 6.581, "b": 11.46, "c": 7.728, "beta": 90.01}, "sites": [["Cs", "2a", 0, 0, 0], ["Y", "2b", 0, 0.6661, 0.5], ["Co", "2b", 0, 0.3335, 0.5], ["Cl", "4c", 0.1253, 0.4902, 0.3084], ["Cl", "4c", 0.1679, 0.1889, 0.3123], ["Cl", "4c", 0.1978, 0.8207, 0.3117]], "relaxed_in": "r²SCAN+U+rVV10 (U = 2.3 eV on Co)", "starting_structure": "a calculated one from the Alexandria database"}, "ground_state": {"method": "r²SCAN+U+rVV10", "program": "dft", "energy_above_hull_meV_per_atom": 53, "magnetic_order": "ferromagnetic", "kind_of_order_is_decided_in_this_method": false}, "notes_on_the_results": {"notes": ["They are fitted to E = −Σ J e·e over pairs of unit vectors, so a positive J favours parallel spins. There are 3 couplings, out to 7.7 Å, which take in those of longer bonds. Of the couplings, 1 is too small to tell from none, and taken as none. The fit misses the energies by 0.01 meV per spin, where those energies span 0.14 meV per spin. One of the orders lies 0.13 meV per spin below the calculated order.", "All of one atom's couplings add up to: Co −0.16 meV.", "Cooled in UppASD, the model ends in a spiral or canted state, 0.13 meV per spin below this order. In that state the Co–Co pairs at 6.58 Å that are parallel in this order have a mean cosine of −0.90, and the Co–Co pairs at 6.61 Å that are parallel in this order have a mean cosine of −0.22.", "In a classical Monte Carlo (UppASD) the cooled state orders at 0.08 K, against 0.37 K in mean field. Since that state isn't the collinear order that was calculated, neither of its temperatures is given as a value. In one direction its order has next to no stiffness, since its layers or chains are hardly coupled or since couplings cancel, and a lone layer or chain of such spins never quite orders. So the Monte Carlo's figure is only an estimate: the temperature at which the order spreads across the finite sample that was simulated, or across one of its layers. Whether and where the real crystal orders would depend on its anisotropy and on quantum fluctuations, which are left out.", "The remaining notes are on the crystal's structure and ground state.", "The crystal's relaxation began in space group P312 with 9 atoms in the primitive cell, and didn't keep that symmetry.", "The magnetic order is undecided, since the lowest states are too close to rank with confidence."]}, "run_times": {"this_property": ["r²SCAN+U+rVV10 single point, 12 runs (spin-polarised): from 7 s (18 atoms, 16 k-points) to 46 s (36 atoms, 12 k-points) on 16 vCPUs, summing to 4.7 min.", "UppASD, classical Heisenberg Monte Carlo temperature scan with the model's ground state (1 spin and 3 couplings per cell, supercells of some thousands of spins): 27 s on 16 vCPUs (AMD EPYC).", "Together these used 83 vCPU-minutes."]}}